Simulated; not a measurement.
{"formula": "Na8BaSr3", "space_group": "P3m1", "property": "plasma frequency and Fermi velocity", "method": {"name": "r²SCAN", "program": "The DFT code and BoltzTraP2 26.3.1", "known_error": "In our tests on 28 metals, its plasma frequencies missed the measured ones by 13% in the median and were mostly too high, most of all in the magnets Fe and FeSn, at 1.7 and 2.6 times the measured."}, "notes": ["BoltzTraP2 interpolated the bands from 7386 irreducible k-points. The sums over the Fermi surface are at 300 K, without spin–orbit coupling. The plasma frequency is Drude's, unscreened. All electrons are taken to have one mean free path λ, which isn't calculated. Correlations that make electrons heavier are left out."], "values": {"plasma_frequency_eV": 3.11, "rms_fermi_velocity_1e5_m_per_s": 4.72, "resistivity_times_mean_free_path_1e-16_ohm_m2": 26.2, "lowest_plasma_frequency_eV": 2.37, "highest_plasma_frequency_eV": 3.42, "resistivity_times_mean_free_path_along_best_axis_1e-16_ohm_m2": 21.9, "resistivity_times_mean_free_path_along_worst_axis_1e-16_ohm_m2": 43.0}, "structure": {"cell": {"a": 7.234, "c": 11.762}, "sites": [["Na", "1a", 0, 0, 0], ["Na", "1a", 0, 0, 0.4999], ["Na", "3d", 0.1693, 0.8307, 0.2483], ["Na", "3d", 0.8295, 0.1705, 0.7542], ["Ba", "1b", "1/3", "2/3", 0.5647], ["Sr", "1b", "1/3", "2/3", 0.9424], ["Sr", "1c", "2/3", "1/3", 0.0638], ["Sr", "1c", "2/3", "1/3", 0.4336]], "relaxed_in": "r²SCAN", "starting_structure": "a calculated one from the Alexandria database"}, "ground_state": {"method": "r²SCAN", "program": "dft", "energy_above_hull_meV_per_atom": 1, "magnetic_order": "none"}, "notes_on_the_results": {"notes": ["The plasma frequency is 3.42 eV in the ab plane and 2.37 along c, with a root mean square of 3.11. On their own k-mesh, these sums have 0.74 states per eV and atom at the Fermi level.", "The resistivity times λ is 21.9 × 10⁻¹⁶ Ω m² in the ab plane and 43.0 along c, with a harmonic mean of 26.2."]}, "run_times": {"this_property": ["r²SCAN single point with band energies, 15 runs (12 atoms, 144 k-points): from 9 s (bands at 28 k-points) to 4.5 min (bands at 2,604 k-points) on 16 vCPUs, summing to 23 min.", "BoltzTraP2, band interpolation and Boltzmann transport, 6 runs (12 atoms, 9 bands): from 3 s (54 irreducible k-points) to 45 s (2,604 irreducible k-points) on 4 vCPUs (AMD EPYC), summing to 69 s.", "BoltzTraP2, band interpolation and Boltzmann transport (12 atoms, 9 bands, 7,386 irreducible k-points): 3.4 min on 32 vCPUs (Intel Xeon).", "Together these used 8.1 vCPU-hours."]}}